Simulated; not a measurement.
{"material": "amorphous SiO₂/largely crystalline HfO₂ with an oxide layer of 75% Yb and 25% Ta", "family": "dipole layers between amorphous silica and largely crystalline hafnia", "design": {"dopant": "Yb", "codopant": "Ta", "share": 25}, "added_cations_1e14_per_cm2": {"Ta": 1.81, "Yb": 5.44}, "method": "Learned potentials made this structure. NEP89 quenched the two films, and PET-MAD relaxed them, and then, with every mass set to 25 u, melted the middle of the stack at 5000 K, held it at 3200 K for 4.5 ps, cooled it to 1400 K in 9 ps and then to 100 K, and relaxed it. r²SCAN in VASP at 420 eV (PAW, Γ point, dipole correction) then relaxed it for up to 12 steps, towards 0.12 eV/Å. Atoms tagged 0 stayed where the potentials put them, and those tagged 2 moved as one body. A threshold shift is the vacuum step of a blank, which is the same stack with a layer of HfO₂, less this stack's. The learned potential is poor for open 4f shells, so it melted Lu in place of Yb, and only the DFT relaxation tells the two apart. There Yb is trivalent, with its 4f electrons held in the core, so their levels are left out of the gap. Our DFT code has no PAW file of Eu, Gd or Yb with 4f in the core, so VASP calculated these cells. The undoped ones are our DFT code's.", "check_against_measurements": "This method missed its check: for six elements, differences between mean shifts were 0.32 V off, where 0.25 was allowed and predicting no change gives 0.44. That supports a large change's direction, and not its size. The other quantities are unchecked. No measured shift was compared for Yb.", "limits": "There is no silicon channel, gate metal or fixed charge, and the layer was put at the interface by hand. The potentials have no explicit long-range electrostatics. PET-MAD's energies favour large dipoles more than r²SCAN's do, so it probably exaggerates differences between layers. The slab's free faces can set its gap. The melt's height is fixed by an assumed volume for each oxide, which the added thickness mostly repeats.", "note": "This is one small glass. Its step scatters from glass to glass by 0.6 to 1.2 V, depending on the layer, so only the mean of many is a prediction. A state's shares are of its weight inside VASP's PAW spheres, and another division would give other shares.", "zero_of_the_shifts": "The blank only adds HfO₂ to HfO₂, which should shift nothing, yet its vacuum step lies 0.26 ± 0.05 V from that of the stack with no layer, for an unknown cause. So the zero of these shifts is unsure by about that much, and those from the blank were mostly more negative than the measured ones.", "threshold_shift_of_all_cells_V": {"mean": 0.003, "standard_error": 0.075, "cells": 128, "mean_from_the_stack_with_no_layer": 0.268}, "r2SCAN": {"vacuum_step_hafnia_less_silica_eV": -1.029, "slab_gap_eV": 4.152, "highest_filled_state_shares": {"O": 0.95, "Si": 0.0, "Hf": 0.05, "Ta": 0.0, "Yb": 0.0}, "lowest_empty_state_shares": {"O": 0.18, "Si": 0.0, "Hf": 0.15, "Ta": 0.55, "Yb": 0.13}, "threshold_shift_V": -0.556, "largest_force_left_eV_per_angstrom": 0.082, "dopants": {"Ta": {"effective_coordination_number": 4.9, "oxygen_bond_angstrom": 1.959, "share_of_its_oxygens_on_Si": 0.09, "share_of_its_oxygens_on_Hf": 0.55}, "Yb": {"effective_coordination_number": 5.84, "oxygen_bond_angstrom": 2.229, "share_of_its_oxygens_on_Si": 0.23, "share_of_its_oxygens_on_Hf": 0.74}}, "Si_O_Si_bridges": 45, "oxygens_on_one_Si": 6, "O_O_bonds": 0}, "structure_from_the_learned_potentials": {"cell_angstrom": [10.5, 10.5, 29.0], "elements": "O O Si O O O O Si O O O Si O O O Si O Si Si O O O O O O O Si O Si Si O O O Si O O Si O Si O Si O O O O Si O O Si O Si O O O O Si O O Si O O Si Si O O Si Si O Si Si O O O Hf O Hf O Hf Hf Hf Hf Hf O O O O O Hf O O O O O O O Hf O Hf O Hf O Hf O O Hf O Hf O Hf O O O Hf O O O O Hf O O O O O Hf O Hf Hf O O O Hf O Hf O O O O Hf O Hf O O O O O O O Ta O O O O O Yb O Yb O Ta Yb O Yb O O O Yb Yb", "tags": "0111011001111001111101001101100101010000011001100000110001111011000011011112221212222212111212112221222111221211112221221212112112111111222221211111111111111111111111", "positions_angstrom": [[8.967, 6.445, 8.098], [9.974, 10.335, 12.537], [9.79, 4.647, 14.355], [5.011, 6.686, 9.716], [9.405, 0.626, 7.984], [8.065, 6.25, 12.336], [9.181, 4.916, 10.225], [9.169, 3.607, 6.229], [5.308, 5.463, 5.27], [0.781, 4.292, 14.873], [7.86, 8.951, 12.493], [7.378, 7.601, 11.76], [3.345, 7.703, 11.465], [7.286, 8.563, 7.862], [1.901, 3.538, 7.511], [0.76, 0.291, 11.701], [8.391, 0.064, 10.434], [2.045, 4.355, 8.902], [9.605, 10.344, 9.361], [2.789, 9.467, 9.565], [4.008, 9.13, 7.351], [3.634, 4.681, 9.028], [6.119, 5.39, 7.703], [0.86, 5.498, 8.772], [4.544, 10.181, 11.297], [7.693, 1.163, 12.74], [3.455, 10.267, 8.346], [5.526, 2.547, 13.358], [3.199, 9.252, 11.114], [6.698, 5.622, 6.151], [3.082, 10.198, 5.189], [0.439, 0.35, 10.114], [2.336, 0.606, 7.522], [8.429, 10.391, 12.064], [7.866, 4.524, 5.804], [1.094, 1.805, 12.173], [9.377, 0.523, 6.357], [7.292, 7.122, 5.796], [1.704, 3.716, 5.908], [3.676, 7.601, 5.055], [1.979, 0.696, 5.928], [1.98, 9.803, 12.008], [5.817, 7.541, 12.026], [3.804, 6.419, 7.235], [4.608, 0.813, 8.869], [2.243, 2.837, 11.57], [6.063, 1.856, 10.826], [8.884, 2.026, 5.905], [8.414, 7.812, 8.772], [9.402, 3.874, 7.814], [4.685, 5.792, 8.426], [0.396, 0.261, 5.78], [1.635, 3.623, 10.296], [9.629, 6.033, 15.235], [2.661, 4.949, 5.346], [9.754, 5.168, 8.719], [0.123, 4.007, 5.547], [9.876, 4.571, 12.745], [6.694, 2.356, 12.239], [4.435, 5.333, 12.055], [7.739, 7.566, 10.196], [7.172, 8.71, 6.228], [8.636, 4.853, 11.735], [3.451, 1.966, 10.962], [8.358, 9.813, 5.859], [4.127, 9.036, 5.734], [3.829, 6.07, 5.652], [2.122, 2.226, 5.352], [4.628, 6.708, 11.316], [4.706, 1.092, 10.472], [5.762, 9.239, 5.562], [9.704, 8.768, 8.996], [0.589, 6.925, 19.782], [4.389, 1.032, 14.434], [1.138, 7.863, 16.673], [3.925, 9.424, 22.41], [0.424, 5.543, 23.89], [2.172, 1.588, 23.513], [1.171, 5.927, 16.087], [7.42, 4.18, 22.42], [5.645, 5.675, 19.87], [2.173, 6.84, 23.518], [9.163, 5.59, 21.938], [7.425, 7.988, 23.945], [9.161, 0.339, 21.927], [0.423, 7.986, 23.94], [5.319, 2.108, 18.653], [0.423, 4.177, 22.415], [2.508, 0.373, 14.506], [9.101, 1.843, 17.781], [7.04, 3.062, 16.608], [5.676, 8.31, 22.129], [5.696, 5.469, 15.422], [2.172, 5.589, 21.934], [1.791, 9.924, 18.146], [0.317, 8.411, 18.493], [7.42, 2.735, 23.942], [7.422, 9.426, 22.41], [9.169, 3.064, 22.126], [9.28, 5.718, 19.741], [9.172, 8.31, 22.126], [0.422, 9.425, 22.411], [7.417, 0.293, 23.884], [0.374, 4.328, 20.183], [7.536, 8.281, 18.584], [0.378, 9.651, 20.277], [9.168, 1.589, 23.512], [5.671, 3.063, 22.128], [2.041, 0.521, 19.83], [5.674, 5.592, 21.936], [0.213, 1.658, 19.815], [3.89, 10.166, 20.198], [3.639, 2.569, 17.369], [6.106, 9.719, 18.202], [3.924, 0.29, 23.883], [2.174, 3.06, 22.123], [0.423, 2.733, 23.935], [9.12, 0.454, 19.8], [5.67, 0.34, 21.924], [3.923, 7.984, 23.94], [7.387, 4.358, 20.289], [2.173, 8.31, 22.126], [7.378, 6.886, 19.971], [5.674, 6.839, 23.523], [6.675, 7.393, 16.927], [7.206, 3.13, 18.601], [5.671, 1.586, 23.513], [1.139, 4.996, 17.786], [3.758, 4.544, 17.516], [0.415, 0.292, 23.883], [5.732, 0.405, 19.742], [3.076, 5.885, 15.456], [0.373, 3.07, 18.358], [7.441, 9.608, 20.312], [9.185, 7.042, 18.119], [7.485, 1.614, 19.919], [7.42, 5.543, 23.9], [9.172, 6.84, 23.522], [3.92, 2.732, 23.942], [3.923, 4.176, 22.417], [2.17, 0.337, 21.93], [9.014, 4.331, 18.212], [3.923, 5.542, 23.892], [4.291, 0.56, 16.464], [4.056, 4.5, 20.364], [7.488, 0.334, 15.742], [8.58, 3.74, 14.914], [8.47, 1.841, 15.92], [4.275, 6.727, 18.812], [1.536, 2.374, 16.849], [5.255, 9.87, 14.192], [2.508, 2.321, 19.094], [2.616, 3.497, 12.97], [1.477, 2.264, 14.635], [3.67, 2.842, 15.32], [7.684, 5.338, 16.371], [9.14, 9.576, 18.293], [4.605, 6.196, 16.829], [4.279, 4.494, 13.959], [4.129, 8.042, 16.39], [5.921, 9.345, 16.065], [7.509, 3.714, 11.93], [6.255, 5.025, 18.059], [10.041, 1.512, 15.021], [2.294, 5.474, 19.65], [2.626, 9.524, 16.23]]}, "structure_after_r2SCAN": {"cell_angstrom": [10.5, 10.5, 29.0], "elements": "O O Si O O O O Si O O O Si O O O Si O Si Si O O O O O O O Si O Si Si O O O Si O O Si O Si O Si O O O O Si O O Si O Si O O O O Si O O Si O O Si Si O O Si Si O Si Si O O O Hf O Hf O Hf Hf Hf Hf Hf O O O O O Hf O O O O O O O Hf O Hf O Hf O Hf O O Hf O Hf O Hf O O O Hf O O O O Hf O O O O O Hf O Hf Hf O O O Hf O Hf O O O O Hf O Hf O O O O O O O Ta O O O O O Yb O Yb O Ta Yb O Yb O O O Yb Yb", "tags": "0111011001111001111101001101100101010000011001100000110001111011000011011112221212222212111212112221222111221211112221221212112112111111222221211111111111111111111111", "positions_angstrom": [[8.967, 6.445, 8.098], [10.052, 10.378, 12.549], [10.101, 4.698, 14.322], [5.009, 6.706, 9.706], [9.405, 0.626, 7.984], [8.083, 6.194, 12.348], [9.218, 4.921, 10.225], [9.169, 3.607, 6.229], [5.308, 5.463, 5.27], [1.098, 4.334, 14.82], [8.015, 8.876, 12.519], [7.448, 7.569, 11.773], [3.401, 7.719, 11.514], [7.286, 8.563, 7.862], [1.901, 3.538, 7.511], [0.828, 0.339, 11.702], [8.443, 0.014, 10.451], [2.05, 4.36, 8.908], [9.645, 10.339, 9.356], [2.83, 9.453, 9.58], [4.008, 9.13, 7.351], [3.643, 4.678, 9.016], [6.119, 5.39, 7.703], [0.86, 5.498, 8.772], [4.591, 10.204, 11.306], [7.738, 1.089, 12.742], [3.455, 10.267, 8.346], [5.697, 2.583, 13.332], [3.249, 9.265, 11.131], [6.698, 5.622, 6.151], [3.082, 10.198, 5.189], [0.475, 0.368, 10.114], [2.336, 0.606, 7.522], [8.512, 10.339, 12.077], [7.866, 4.524, 5.804], [1.212, 1.839, 12.185], [9.377, 0.523, 6.357], [7.292, 7.122, 5.796], [1.704, 3.716, 5.908], [3.676, 7.601, 5.055], [1.979, 0.696, 5.928], [2.027, 9.825, 12.012], [5.88, 7.592, 12.004], [3.804, 6.419, 7.235], [4.608, 0.813, 8.869], [2.358, 2.876, 11.585], [6.144, 1.854, 10.801], [8.884, 2.026, 5.905], [8.414, 7.812, 8.772], [9.402, 3.874, 7.814], [4.685, 5.792, 8.426], [0.396, 0.261, 5.78], [1.691, 3.667, 10.338], [9.947, 6.067, 15.232], [2.661, 4.949, 5.346], [9.754, 5.168, 8.719], [0.123, 4.007, 5.547], [10.076, 4.678, 12.706], [6.829, 2.324, 12.198], [4.569, 5.351, 12.056], [7.778, 7.551, 10.206], [7.172, 8.71, 6.228], [8.765, 4.845, 11.756], [3.529, 2.009, 10.915], [8.358, 9.813, 5.859], [4.127, 9.036, 5.734], [3.829, 6.07, 5.652], [2.122, 2.226, 5.352], [4.691, 6.737, 11.318], [4.767, 1.104, 10.461], [5.762, 9.239, 5.562], [9.72, 8.765, 8.97], [1.079, 6.916, 19.748], [4.719, 1.035, 14.483], [1.541, 7.866, 16.667], [4.386, 9.462, 22.385], [0.885, 5.581, 23.865], [2.633, 1.626, 23.489], [1.488, 5.943, 16.075], [7.882, 4.218, 22.395], [6.084, 5.722, 19.864], [2.634, 6.878, 23.493], [9.624, 5.628, 21.914], [7.886, 8.026, 23.92], [9.622, 0.378, 21.902], [0.884, 8.024, 23.916], [5.74, 2.108, 18.647], [0.884, 4.215, 22.391], [2.855, 0.396, 14.523], [9.506, 1.867, 17.762], [7.426, 3.11, 16.629], [6.137, 8.348, 22.105], [6.03, 5.445, 15.414], [2.633, 5.627, 21.91], [2.244, 9.91, 18.145], [0.77, 8.423, 18.506], [7.882, 2.773, 23.918], [7.884, 9.464, 22.386], [9.63, 3.102, 22.102], [9.739, 5.732, 19.718], [9.633, 8.348, 22.102], [0.883, 9.463, 22.387], [7.878, 0.331, 23.86], [0.809, 4.334, 20.161], [8.005, 8.306, 18.567], [0.833, 9.661, 20.268], [9.63, 1.627, 23.488], [6.132, 3.101, 22.104], [2.485, 0.515, 19.815], [6.135, 5.63, 21.912], [0.653, 1.648, 19.774], [4.342, 10.182, 20.186], [4.032, 2.554, 17.386], [6.548, 9.72, 18.201], [4.385, 0.328, 23.858], [2.636, 3.098, 22.099], [0.884, 2.771, 23.911], [9.558, 0.468, 19.792], [6.131, 0.378, 21.9], [4.384, 8.023, 23.916], [7.805, 4.38, 20.274], [2.634, 8.348, 22.101], [7.816, 6.903, 19.93], [6.136, 6.877, 23.498], [7.144, 7.416, 16.904], [7.594, 3.152, 18.618], [6.132, 1.624, 23.488], [1.508, 5.002, 17.747], [4.114, 4.531, 17.575], [0.876, 0.331, 23.858], [6.178, 0.413, 19.724], [3.4, 5.856, 15.499], [0.748, 3.08, 18.349], [7.902, 9.623, 20.293], [9.65, 7.075, 18.153], [7.924, 1.622, 19.883], [7.881, 5.581, 23.876], [9.633, 6.878, 23.498], [4.381, 2.77, 23.918], [4.384, 4.215, 22.392], [2.631, 0.376, 21.906], [9.415, 4.354, 18.213], [4.384, 5.58, 23.867], [4.655, 0.573, 16.492], [4.527, 4.524, 20.358], [7.819, 0.368, 15.749], [8.917, 3.766, 14.898], [8.824, 1.87, 15.921], [4.68, 6.734, 18.815], [1.906, 2.388, 16.864], [5.549, 9.86, 14.239], [2.953, 2.305, 19.089], [2.829, 3.493, 12.98], [1.808, 2.282, 14.673], [4.003, 2.858, 15.342], [8.022, 5.35, 16.354], [9.605, 9.6, 18.29], [4.959, 6.164, 16.844], [4.523, 4.497, 13.966], [4.519, 8.024, 16.404], [6.3, 9.331, 16.088], [7.732, 3.623, 11.936], [6.63, 5.048, 18.049], [10.382, 1.536, 15.001], [2.748, 5.438, 19.603], [3.011, 9.503, 16.22]]}, "run_times": ["melt and quench of 2 cells with the learned potential PET-MAD, 64 runs (166 atoms): 2,061 to 5,567 s each on 4 vCPUs (AMD EPYC, Intel Xeon).", "r²SCAN relaxation in VASP, 128 runs (166 atoms): 935 to 7,889 s each on 16 vCPUs (AMD EPYC, Intel Xeon).", "HSE06 single point in VASP, 4 runs (166 atoms): 1,552 to 1,945 s each on 16 vCPUs (AMD EPYC)."]}